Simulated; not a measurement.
{"property": "how strain changes a hop's barrier", "host": "orthorhombic Si2N2O", "formula": "Si2N2O", "defect": "an interstitial Be", "symbol": "Be_i", "method": "Plane-wave PAW DFT in our DFT code, in a supercell of 160 sites with one k-point away from Γ, Gaussian smearing of 0.01 eV and no symmetry, at 0 K and without vibrations, dispersion or spin–orbit coupling. The starts are the lowest form and the highest saddle of the lowest path for long-range travel that a search with elastic bands had found in r²SCAN, without strain and with an older build. r²SCAN relaxed the atoms to 0.005 eV/Å without strain, and to 0.01 at each strain of the series. The saddle, to twice those forces, came from a minimum-mode search that tested its curvature and order once but not its ends, and was mostly followed by relaxations across that mode and our own Newton steps along it. HSE06 and PBEsol each moved the atoms again, without strain. Each method has its own lattice and elastic constants, and its cutoff's middle is 570 eV in r²SCAN, 510 eV in HSE06 and 510 eV in PBEsol. Each relaxed cell was searched for lower electronic states. A strained one starts from the unstrained structure and magnetic order, so another form may come lower under strain. Dipoles come from the stress less the perfect supercell's, averaged over the defect's own symmetry. Charged formation energies have Kumagai and Oba's correction, with r²SCAN's static permittivity and its slope in the strain. Their dipoles take the band edge's own slope, in place of the program's estimated offset. A barrier is a plain difference of energies.", "known_error": "This kind missed its check against measurements. The main methods missed five measured migration volumes, all small, by 93% of their mean size on average. Only one was in a host with a gap, germanium, where r²SCAN has the right sign but over twice the size. No saddle's anisotropy was checked. A migration volume can depend on the supercell's size, mostly in oxides and Ge. In r²SCAN a larger supercell changed 13 of 77 migration volumes by over 10% and 0.5 Å³, with a median of 19% among those. Ten of them were among the 32 in oxides, and two among the five in Ge.", "definitions": "Strain and stress are positive in tension. The conventional cell's a lies along x and its b in the plane of x and y, and tensors are listed as xx, yy, zz, yz, xz and xy. The elastic dipole is minus the formation energy's slope in the strain, with the atoms' chemical potentials fixed. The relaxation volume is that energy's slope in the pressure, where 1 Å³ is 6.24 meV/GPa. It's the crystal's change of volume at a fixed number of sites. An atom's listed neighbours are only its nearest, and may leave out bonds that are over about a tenth longer. A charged defect's values depend on where its electrons go, and have the Fermi level tied to the valence band's top unless they name the conduction band. Where a strain splits either edge, dipoles and slopes take its mean. The barrier is the saddle's energy over the lowest form's, which needn't lie beside it, and leaves out the defect's formation. The migration dipole is the saddle's less the mean over the lowest form's orientations, and a positive migration volume means that pressure raises the barrier. Under biaxial strain the crystal is a film on the named plane with a free face, and under uniaxial stress a bar along the named direction with free sides, both by linear elasticity.", "notes": ["Another saddle on the path lay within 0.15 eV of this one, and could become the highest under strain.", "This charge needn't be the stable one at a given Fermi level.", "The series changes the barrier by more than the margin at which the search met another form. No such rival was strained, so at the larger strains this needn't be the barrier to travel.", "Without strain, one such path runs only along one line, or any equivalent one, and the search found none as low that spreads further.", "At a volume change of +1.5% in r²SCAN, the saddle may have changed its form, as an atom moved 0.45 Å and its energy is 23 meV higher than the stresses account for.", "At a biaxial strain of +1% in r²SCAN, the saddle may have changed its form, as an atom moved 0.47 Å.", "At a biaxial strain of +2% in r²SCAN, the saddle may have changed its form, as an atom moved 0.51 Å."], "host_crystal": {"space_group": "Cmc2_1", "a_b_c_Å": {"r²SCAN": [8.885, 5.501, 4.856], "HSE06": [8.887, 5.506, 4.857], "PBEsol": [8.92, 5.517, 4.864]}, "volume_per_atom_Å3": {"r²SCAN": 11.87, "HSE06": 11.88, "PBEsol": 11.97}, "bulk_modulus_GPa": {"r²SCAN": 134, "HSE06": 143, "PBEsol": 123}, "elastic_constants_in_r²SCAN_GPa": {"C11": 322, "C12": 78, "C13": 51, "C22": 245, "C23": 31, "C33": 338, "C44": 144, "C55": 64, "C66": 79}, "band_gap_eV": {"r²SCAN": 5.63, "HSE06": 6.59, "PBEsol": 4.95}, "gap_under_pressure_meV_per_GPa": {"r²SCAN": 66.4, "HSE06": 57.8, "PBEsol": 64.8}}, "lowest_form": {"charge": 2, "net_spin_μB": 0, "structure_in_r²SCAN": {"point_group_within_0.1_Å": "m", "in_words": "One Be lies between the sites, with 2 O at 1.65 to 1.68 Å and 2 N at 1.82 to 1.83 Å. The host's other largest moves are O by 0.33 Å and O by 0.32 Å.", "nearest_atoms_Å": ["Be 0.00 0.00 0.00", "O 0.00 0.32 -1.61", "O 0.00 -1.61 0.47", "N -1.83 -0.02 0.04", "N 1.82 -0.02 0.04"]}, "Bader_charges_and_volumes_in_r²SCAN": "Be +1.75 e and 1.9 Å³; the perfect host's N -2.41 e and 17.5 Å³; the perfect host's O -1.70 e and 17.9 Å³; the perfect host's Si +3.26 e and 3.0 Å³", "elastic_dipole_eV": {"r²SCAN": [-10.4, -0.3, -1.8, -0.4, 0.0, 0.0], "HSE06": [-10.1, 0.9, -1.4, -0.4, 0.0, 0.0], "PBEsol": [-10.8, -0.9, -2.6, -0.3, 0.0, 0.0]}, "relaxation_volume_Å3": {"r²SCAN": -4.1, "HSE06": -3.0, "PBEsol": -5.3}, "relaxation_volume_with_the_Fermi_level_at_the_conduction_band_Å3": {"r²SCAN": 17.2, "HSE06": 15.5, "PBEsol": 15.5}}, "saddle": {"charge": 2, "net_spin_μB": 0, "structure_in_r²SCAN": {"point_group_within_0.1_Å": "1", "in_words": "One Be lies between the sites, with 2 O at 1.69 to 1.83 Å. The host's other largest moves are O by 0.57 Å, O by 0.38 Å and N by 0.35 Å.", "nearest_atoms_Å": ["Be 0.00 0.00 0.00", "O -0.22 -0.74 1.50", "O -0.19 1.79 -0.35", "N 1.44 -1.16 -0.96"]}, "Bader_charges_and_volumes_in_r²SCAN": "Be +1.77 e and 2.2 Å³", "elastic_dipole_eV": {"r²SCAN": [-18.7, -23.7, -18.3, 2.1, 1.0, 1.2], "HSE06": [-18.4, -22.3, -18.8, 1.9, 1.2, 1.2], "PBEsol": [-19.2, -22.9, -18.1, 2.0, 0.9, 1.1]}, "relaxation_volume_Å3": {"r²SCAN": -24.8, "HSE06": -22.5, "PBEsol": -26.5}, "relaxation_volume_with_the_Fermi_level_at_the_conduction_band_Å3": {"r²SCAN": -3.5, "HSE06": -4.0, "PBEsol": -5.7}}, "hop": {"largest_moves_between_its_ends": "Be by (0.5, 1.8, 1.1) Å", "barrier_eV": {"r²SCAN": 0.95, "HSE06": 1.16, "PBEsol": 0.9}, "migration_dipole_eV": {"r²SCAN": [-8.3, -23.4, -16.5, 2.1, 1.0, 1.2], "HSE06": [-8.3, -23.2, -17.4, 1.9, 1.2, 1.2], "PBEsol": [-8.5, -22.0, -15.5, 2.0, 0.9, 1.1]}, "migration_volume_Å3": {"r²SCAN": -20.7, "HSE06": -19.5, "PBEsol": -21.2}, "slopes_of_the_barrier": {"meV_per_%_of_biaxial_strain": {"(0 0 1)": {"r²SCAN": 277, "HSE06": 264, "PBEsol": 266}}, "meV_per_%_of_strain_under_uniaxial_stress": {"[1 0 0]": {"r²SCAN": -8, "HSE06": -18, "PBEsol": 0}}}, "classical_rates_with_an_assumed_prefactor_of_1e13_per_s": {"at_400_°C": {"log10_of_hops_per_s": {"r²SCAN": 5.9, "HSE06": 4.3, "PBEsol": 6.3}, "factor_at_1_GPa_of_pressure": {"r²SCAN": 9.3, "HSE06": 8.2, "PBEsol": 9.8}, "range_of_the_methods_in_decades": 2.0}}}, "agreement_of_the_methods": "Each of the defect's volumes and slopes has 3 methods. Of the 7 that aren't close to zero, they agree on every sign, and their range is a median 15% of the largest size. A repeat with r²SCAN in VASP gave no value of the migration volume. Its relaxation didn't finish.", "series_in_r²SCAN": {"hydrostatic_pressure": {"volume_change_%": [-1.5, 0.0, 1.5], "pressure_GPa": [1.95, 0.0, -2.08], "lowest_form": {"mean_distance_from_Be_to_its_2_nearest_O_Å": [1.671, 1.66, 1.651]}, "saddle": {"mean_distance_from_Be_to_its_2_nearest_O_Å": [1.715, 1.758, 2.11]}, "barrier_eV": [0.707, 0.953, 1.174]}, "biaxial_strain_on_(0 0 1)": {"strain_%": [-2.0, -1.0, 0.0, 1.0, 2.0], "stress_GPa": [-6.44, -3.37, 0.0, 3.68, 7.53], "volume_change_per_unit_strain": 1.76, "lowest_form": {"mean_distance_from_Be_to_its_2_nearest_O_Å": [1.685, 1.671, 1.66, 1.651, 1.644]}, "saddle": {"mean_distance_from_Be_to_its_2_nearest_O_Å": [1.678, 1.703, 1.758, 2.143, 2.241]}, "barrier_eV": [0.46, 0.69, 0.953, 1.137, 1.2]}, "uniaxial_stress_along_[1 0 0]": {"strain_%": [-1.0, 0.0, 1.0], "stress_GPa": [-2.91, 0.0, 2.94], "volume_change_per_unit_strain": 0.57, "lowest_form": {"mean_distance_from_Be_to_its_2_nearest_O_Å": [1.66, 1.66, 1.659]}, "saddle": {"mean_distance_from_Be_to_its_2_nearest_O_Å": [1.75, 1.758, 1.766]}, "barrier_eV": [0.962, 0.953, 0.945]}}, "run_times": ["r²SCAN relaxation and search for lower states of the perfect supercell, in our DFT code (160 atoms): 101 s on 8 vCPUs (AMD EPYC).", "r²SCAN relaxation and search for lower states, in our DFT code (161 atoms): 188 s on 8 vCPUs (AMD EPYC 9755).", "r²SCAN relaxations and searches for lower states under strain of the perfect supercell, in our DFT code, 3 runs (160 atoms): 156 to 574 s each on 8 vCPUs (AMD EPYC).", "r²SCAN relaxations and searches for lower states under strain, in our DFT code (161 atoms): 1,368 s on 8 vCPUs (AMD EPYC 9755).", "r²SCAN saddle search and search for lower states, in our DFT code (161 atoms): 605 s on 8 vCPUs (AMD EPYC 9755).", "r²SCAN saddle searches and searches for lower states under strain, in our DFT code (161 atoms): 3,219 s on 8 vCPUs (AMD EPYC 9755).", "HSE06 relaxation and search for lower states of the perfect supercell, in our DFT code (160 atoms): 24 s on one H200.", "HSE06 relaxation and search for lower states, in our DFT code (161 atoms): 24 s on one H100.", "HSE06 saddle search and search for lower states, in our DFT code (161 atoms): 55 s on one H100.", "PBEsol relaxation and search for lower states of the perfect supercell, in our DFT code (160 atoms): 53 s on 8 vCPUs (AMD EPYC).", "PBEsol relaxation and search for lower states, in our DFT code (161 atoms): 91 s on 8 vCPUs (AMD EPYC 9755).", "PBEsol saddle search and search for lower states, in our DFT code (161 atoms): 79 s on 8 vCPUs (AMD EPYC 9755)."]}